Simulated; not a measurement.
{"series": "Permittivity and gap: perovskite BaTiO₃ with n times 1 La for Ba and 1 Sc for Ti, with its cations in a quasi-random order, stress-free", "what_changes": "the share", "about": "These values are gathered from the members' own records, and the series may have further members that aren't given here. A pair of members is compared in the methods that have both. The methods disagree on it if two put it in opposite orders, each by more than any stated margin, and it's otherwise too close to tell if one is within that margin. Signs are counted likewise. A percentage is null where the mean size is within the margin. Agreement between methods doesn't show that they're right.", "quantities": [{"quantity": "1000 over the mean static permittivity", "methods_and_checks": [{"for": ["n = 0"], "about": "DFT in VASP at 0 K, in small ordered cells, from structures that the learned potential PET-MAD proposed. Each functional has its own relaxations. A ferroelectric cell's permittivity is that of one frozen domain. So a dopant or strain that makes it more polar can lower it here, and yet raise it at room temperature, by bringing the Curie point nearer. No such permittivity has a check against measurements. Of the checks against measurements that bear on such cells, r²SCAN+rVV10 passed 2 and missed 2, as the members' records say."}, {"for": ["n = 1 in 8 formula units, Ba₇LaTi₇ScO₂₄", "n = 2 in 8 formula units, Ba₆La₂Ti₆Sc₂O₂₄", "n = 4 in 8 formula units, Ba₄La₄Ti₄Sc₄O₂₄"], "about": "DFT in VASP at 0 K, in small ordered cells, from structures that the learned potential PET-MAD proposed. Each functional has its own relaxations. A ferroelectric cell's permittivity is that of one frozen domain. So a dopant or strain that makes it more polar can lower it here, and yet raise it at room temperature, by bringing the Curie point nearer. No such permittivity has a check against measurements. Of the checks against measurements that bear on such cells, r²SCAN+rVV10 passed 2 and missed 3, as the members' records say. It missed the check of changes with doping and alloying. A doped cell is one arrangement in one shape of cell, either of which can decide the sign of a change."}], "members": [{"member": "n = 0", "note": "By formal charges, its ions' shifts give a polarisation in µC/cm² of 23.4 in r²SCAN+rVV10, 22.7 in PBEsol and 17.7 in the LDA. Its own record lists a doubt.", "r²SCAN+rVV10": 20.5, "PBEsol": 17.9, "LDA": 11.2}, {"member": "n = 1 in 8 formula units, Ba₇LaTi₇ScO₂₄", "note": "By formal charges, its ions' shifts give a polarisation in µC/cm² of 20.7 in r²SCAN+rVV10, 21.4 in PBEsol and 17.5 in the LDA. Its own record lists a doubt.", "r²SCAN+rVV10": 18.8, "PBEsol": 16.9, "LDA": 13.1}, {"member": "n = 2 in 8 formula units, Ba₆La₂Ti₆Sc₂O₂₄", "note": "As the cell repeats, its added La and Sc atoms form endless rows of sites under 4 Å apart. By formal charges, its ions' shifts give a polarisation in µC/cm² of 21.1 in r²SCAN+rVV10, 22.8 in PBEsol and 19.4 in the LDA. Its own record lists a doubt.", "r²SCAN+rVV10": 18.4, "PBEsol": 16.6, "LDA": 12.6}, {"member": "n = 4 in 8 formula units, Ba₄La₄Ti₄Sc₄O₂₄", "note": "As the cell repeats, its added La and Sc atoms form an endless network of sites under 4 Å apart. By formal charges, its ions' shifts give a polarisation in µC/cm² of 15.1 in r²SCAN+rVV10, 17 in PBEsol and 14.7 in the LDA. Its own record lists a doubt.", "r²SCAN+rVV10": 20.3, "PBEsol": 18.8, "LDA": 18.5}], "agreement": {"margin": 0.4, "all methods": {"on_each_member's_sign": {"agree": 4, "disagree": 0}, "on_each_pair's_order": {"agree": 2, "disagree": 2, "too_close_to_tell": 2}}, "PBEsol against r²SCAN+rVV10": {"on_each_member's_sign": {"agree": 4, "disagree": 0}, "on_each_pair's_order": {"agree": 4, "disagree": 0, "too_close_to_tell": 2}, "mean_difference": -1.95, "mean_absolute_difference_as_percent_of_the_mean_size": 10.0, "mean_absolute_difference_in_changes_between_members_as_percent_of_their_mean_size": 43.6}, "LDA against r²SCAN+rVV10": {"on_each_member's_sign": {"agree": 4, "disagree": 0}, "on_each_pair's_order": {"agree": 2, "disagree": 2, "too_close_to_tell": 2}, "mean_difference": -5.65, "mean_absolute_difference_as_percent_of_the_mean_size": 29.0, "mean_absolute_difference_in_changes_between_members_as_percent_of_their_mean_size": 289.7}}}, {"quantity": "the permittivity between fields of ±1 MV/cm along the most polarisable axis", "methods_and_checks": [{"for": ["n = 0"], "about": "DFT in VASP at 0 K, in small ordered cells, from structures that the learned potential PET-MAD proposed. Each functional has its own relaxations. Of the checks against measurements that bear on such cells, r²SCAN+rVV10 passed none and missed 1, as the members' records say."}, {"for": ["n = 1 in 8 formula units, Ba₇LaTi₇ScO₂₄", "n = 2 in 8 formula units, Ba₆La₂Ti₆Sc₂O₂₄", "n = 4 in 8 formula units, Ba₄La₄Ti₄Sc₄O₂₄"], "about": "DFT in VASP at 0 K, in small ordered cells, from structures that the learned potential PET-MAD proposed. Each functional has its own relaxations. Of the checks against measurements that bear on such cells, r²SCAN+rVV10 passed none and missed 1, as the members' records say. A doped cell is one arrangement in one shape of cell, either of which can decide the sign of a change."}], "members": [{"member": "n = 0", "note": "The field switches it in the LDA. Its own record lists a doubt.", "r²SCAN+rVV10": 53.4, "PBEsol": 66.4, "LDA": 259.0}, {"member": "n = 1 in 8 formula units, Ba₇LaTi₇ScO₂₄", "note": "The field switches it in the LDA. Its own record lists a doubt.", "r²SCAN+rVV10": 57.2, "PBEsol": 65.2, "LDA": 226.0}, {"member": "n = 2 in 8 formula units, Ba₆La₂Ti₆Sc₂O₂₄", "note": "As the cell repeats, its added La and Sc atoms form endless rows of sites under 4 Å apart. The field switches it in PBEsol and the LDA. Its own record lists a doubt.", "r²SCAN+rVV10": 75.1, "PBEsol": 277.0, "LDA": 230.0}, {"member": "n = 4 in 8 formula units, Ba₄La₄Ti₄Sc₄O₂₄", "note": "As the cell repeats, its added La and Sc atoms form an endless network of sites under 4 Å apart. Its own record lists a doubt.", "r²SCAN+rVV10": 53.0, "PBEsol": 56.1, "LDA": 111.0}], "agreement": {"margin": 2.3, "all methods": {"on_each_member's_sign": {"agree": 4, "disagree": 0}, "on_each_pair's_order": {"agree": 3, "disagree": 2, "too_close_to_tell": 1}}, "PBEsol against r²SCAN+rVV10": {"on_each_member's_sign": {"agree": 4, "disagree": 0}, "on_each_pair's_order": {"agree": 4, "disagree": 0, "too_close_to_tell": 2}, "mean_difference": 56.5, "mean_absolute_difference_as_percent_of_the_mean_size": 94.7, "mean_absolute_difference_in_changes_between_members_as_percent_of_their_mean_size": 857.9}, "LDA against r²SCAN+rVV10": {"on_each_member's_sign": {"agree": 4, "disagree": 0}, "on_each_pair's_order": {"agree": 3, "disagree": 2, "too_close_to_tell": 1}, "mean_difference": 147.0, "mean_absolute_difference_as_percent_of_the_mean_size": 246.0, "mean_absolute_difference_in_changes_between_members_as_percent_of_their_mean_size": 651.5}}}, {"quantity": "the gap, in eV", "methods_and_checks": [{"for": ["n = 0"], "about": "DFT in VASP at 0 K, in small ordered cells, from structures that the learned potential PET-MAD proposed. Each functional has its own relaxations, but for the hybrids and any G₀W₀, which are on the r²SCAN+rVV10 structures. Of the checks against measurements that bear on such cells, HSE06 passed 1 and missed none, as the members' records say."}, {"for": ["n = 1 in 8 formula units, Ba₇LaTi₇ScO₂₄", "n = 2 in 8 formula units, Ba₆La₂Ti₆Sc₂O₂₄", "n = 4 in 8 formula units, Ba₄La₄Ti₄Sc₄O₂₄"], "about": "DFT in VASP at 0 K, in small ordered cells, from structures that the learned potential PET-MAD proposed. Each functional has its own relaxations, but for the hybrids and any G₀W₀, which are on the r²SCAN+rVV10 structures. Of the checks against measurements that bear on such cells, HSE06 passed 1 and missed none, as the members' records say. A doped cell is one arrangement in one shape of cell, either of which can decide the sign of a change."}], "members": [{"member": "n = 0", "note": "Its own record lists a doubt.", "r²SCAN+rVV10": 2.75, "PBEsol": 2.32, "LDA": 2.13, "HSE06": 3.87, "dielectric-dependent hybrid": 3.88, "G₀W₀": 4.3}, {"member": "n = 1 in 8 formula units, Ba₇LaTi₇ScO₂₄", "note": "Its own record lists a doubt.", "r²SCAN+rVV10": 2.74, "PBEsol": 2.35, "LDA": 2.18, "HSE06": 3.87, "dielectric-dependent hybrid": 3.9}, {"member": "n = 2 in 8 formula units, Ba₆La₂Ti₆Sc₂O₂₄", "note": "As the cell repeats, its added La and Sc atoms form endless rows of sites under 4 Å apart. Its own record lists a doubt.", "r²SCAN+rVV10": 2.76, "PBEsol": 2.39, "LDA": 2.21, "HSE06": 3.89, "dielectric-dependent hybrid": 3.95}, {"member": "n = 4 in 8 formula units, Ba₄La₄Ti₄Sc₄O₂₄", "note": "As the cell repeats, its added La and Sc atoms form an endless network of sites under 4 Å apart. Its own record lists a doubt.", "r²SCAN+rVV10": 3.02, "PBEsol": 2.63, "LDA": 2.49, "HSE06": 4.2, "dielectric-dependent hybrid": 4.29}], "agreement": {"margin": 0.02, "all methods": {"on_each_member's_sign": {"agree": 4, "disagree": 0}, "on_each_pair's_order": {"agree": 3, "disagree": 0, "too_close_to_tell": 3}}, "PBEsol against r²SCAN+rVV10": {"on_each_member's_sign": {"agree": 4, "disagree": 0}, "on_each_pair's_order": {"agree": 3, "disagree": 0, "too_close_to_tell": 3}, "mean_difference": -0.395, "mean_absolute_difference_as_percent_of_the_mean_size": 14.0, "mean_absolute_difference_in_changes_between_members_as_percent_of_their_mean_size": 21.2}, "LDA against r²SCAN+rVV10": {"on_each_member's_sign": {"agree": 4, "disagree": 0}, "on_each_pair's_order": {"agree": 3, "disagree": 0, "too_close_to_tell": 3}, "mean_difference": -0.565, "mean_absolute_difference_as_percent_of_the_mean_size": 20.1, "mean_absolute_difference_in_changes_between_members_as_percent_of_their_mean_size": 32.9}, "HSE06 against r²SCAN+rVV10": {"on_each_member's_sign": {"agree": 4, "disagree": 0}, "on_each_pair's_order": {"agree": 3, "disagree": 0, "too_close_to_tell": 3}, "mean_difference": 1.14, "mean_absolute_difference_as_percent_of_the_mean_size": 40.5, "mean_absolute_difference_in_changes_between_members_as_percent_of_their_mean_size": 21.2}, "dielectric-dependent hybrid against r²SCAN+rVV10": {"on_each_member's_sign": {"agree": 4, "disagree": 0}, "on_each_pair's_order": {"agree": 3, "disagree": 0, "too_close_to_tell": 3}, "mean_difference": 1.19, "mean_absolute_difference_as_percent_of_the_mean_size": 42.1, "mean_absolute_difference_in_changes_between_members_as_percent_of_their_mean_size": 52.9}}}]}